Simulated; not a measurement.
{"formula": "PtAlRhO6", "space_group": "P-31c", "property": "plasma frequency and Fermi velocity", "method": {"name": "r²SCAN", "program": "The DFT code and BoltzTraP2 26.3.1", "known_error": "In our tests on 28 metals, its plasma frequencies missed the measured ones by 13% in the median and were mostly too high, most of all in the magnets Fe and FeSn, at 1.7 and 2.6 times the measured."}, "notes": ["BoltzTraP2 interpolated the bands from 140 irreducible k-points. The sums over the Fermi surface are at 300 K, without spin–orbit coupling. The plasma frequency is Drude's, unscreened. All electrons are taken to have one mean free path λ, which isn't calculated. Correlations that make electrons heavier are left out.", "These are the figures of the magnetic order that is given, and can change much with that order.", "The remaining notes are on the crystal's structure and ground state.", "Without a U, r²SCAN can turn an insulating oxide or halide with moments into a metal.", "The magnetic orders were compared without spin–orbit coupling, which is strong on Rh, and can change which is lowest.", "r²SCAN can give a metal moments that are too large, or that the real one lacks, and can choose the wrong order."], "caution": "The crystal's structure or ground state is in some doubt; see the notes after the results.", "values": {"plasma_frequency_eV": 1.83, "rms_fermi_velocity_1e5_m_per_s": 2.56, "resistivity_times_mean_free_path_1e-16_ohm_m2": 39.0, "lowest_plasma_frequency_eV": 1.66, "highest_plasma_frequency_eV": 2.13, "resistivity_times_mean_free_path_along_best_axis_1e-16_ohm_m2": 31.2, "resistivity_times_mean_free_path_along_worst_axis_1e-16_ohm_m2": 44.6, "spin_polarisation_of_current_percent": -100}, "structure": {"cell": {"a": 4.939, "c": 8.368}, "sites": [["Pt", "2c", "1/3", "2/3", 0.25], ["Al", "2d", "2/3", "1/3", 0.25], ["Rh", "2b", 0, 0, 0], ["O", "12i", 0.0171, 0.347, 0.6275]], "relaxed_in": "r²SCAN", "starting_structure": "a calculated one from the Alexandria database"}, "ground_state": {"method": "r²SCAN", "program": "dft", "energy_above_hull_meV_per_atom": 81, "magnetic_order": "ferromagnetic"}, "notes_on_the_results": {"notes": ["The plasma frequency is 1.66 eV in the ab plane and 2.13 along c, with a root mean square of 1.83.", "The resistivity times λ is 44.6 × 10⁻¹⁶ Ω m² in the ab plane and 31.2 along c, with a harmonic mean of 39.0.", "The mean plasma frequency is 0.08 eV for the majority spin and 1.83 eV for the minority spin, which add in squares. In these sums the two spins have 0.00 and 0.19 states per eV and atom. With one relaxation time, the current's spin polarisation is 100%, in favour of the minority spin.", "The remaining notes are on the crystal's structure and ground state.", "The Rh ions lie on a symmetry axis and, by a rough count from the net moment, may have their d level partly filled, and no run started from a Jahn–Teller distortion that alternates from ion to ion. So r²SCAN could have missed a gap that needs such a distortion, or an order of the orbitals or charges."]}, "run_times": {"this_property": ["r²SCAN single point with band energies, 3 runs (18 atoms, 600 k-points, spin-polarised): from 12 s (bands at 72 k-points) to 77 s (bands at 320 k-points) on 16 vCPUs, summing to 1.8 min.", "BoltzTraP2, band interpolation and Boltzmann transport, 2 runs (18 atoms, 12 bands): 7 s (72 irreducible k-points) and 7 s (140 irreducible k-points) on 4 vCPUs (AMD EPYC).", "Together these used 29 vCPU-minutes."]}}